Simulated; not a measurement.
{"step": "Rh(EtCp)(chd)* → Rh(EtCp)* + chd*", "covered_by": "H*, 20 in the cell, or 11.2 a nm²", "abbreviations": {"EtCp": "ethylcyclopentadienyl, C7H9", "chd": "1,3-cyclohexadiene, C6H8"}, "face": "Rh(211)", "about": "Part of a network of reactions for the thermal atomic layer deposition of Rh on itself. The slab was cut from the crystal at rev-vdW-DF2's lattice (a = 3.811 Å), and is 8.4 Å thick, with its lowest 50% of atoms held. It has (111) terraces three atoms wide, between (100) steps. In rev-vdW-DF2's tests of this slab with Cl, CO and an adatom, a finer k-mesh than the energies' moved an energy of adsorption by up to 0.02 eV (1.3%), a wider cell (where the site was the same) by 0.006 eV (0.4%), and more held layers by 0.03 eV (1.7%), where the percentages are of those energies' mean size. The clean slab has no moment in rev-vdW-DF2, but r²SCAN+rVV10 has a magnetic state that is 2 meV an atom lower, which isn't used.", "method": "Plane-wave PAW DFT in our DFT code. rev-vdW-DF2 made the structures and vibrations, from starts that learned potentials proposed, and r²SCAN+rVV10, optB88-vdW and RPBE are single points on those structures. optB88-vdW is close kin to rev-vdW-DF2, so their agreement shows little. RPBE has no dispersion, so it binds large fragments too weakly, to the slab and to each other. A star marks what is adsorbed. Energies are electronic, with no zero-point energy unless they say so. PET-MAD ran with D3 dispersion. The slab is Rh120, with its lowest 60 atoms held, in a cell of 1.78 nm² by 25 Å, with a dipole correction. Its k-mesh is 2×2 shifted for structures and 2×2 shifted for energies, which are extrapolated from a Gaussian smearing of 0.2 eV. Each energy had a search for lower electronic states. rev-vdW-DF2's also tested for a magnet, and the other methods have spin only where it found one. In a bond or a structure the slab's atoms are marked (s) and the layer's (l), and z is from the slab's highest atom under the layer alone. Atoms count as bonded within 1.22 times the sum of their covalent radii plus 0.1 Å, and hollows of different stacking aren't told apart. Wavenumbers are with the slab held still, so by the reduced mass the stretch of a bond to one of its atoms is too low, by up to about half where that atom is much the lighter. The layer is held still too, so the stretch of a heavy atom's bond to one of its light atoms can be several times too low. The layer's copies are spectators, and whatever the equation names is added to them. Every structure has that same count, which stay whole on the slab but are arranged anew, and its energy is taken against the layer alone, as its own search arranged it, which needn't be the lowest way. What is added can squeeze the spectators into the rest of a small cell, which can cost more than on a wide face at this coverage. Only a metal atom that is added, bare or in a complex, may bond to spectators, and not if one of its ligands is their like. Any other bond to one counts as another species, and so as another step. Whether such a layer would form, or last at a process's temperature, isn't tested here. Each reactant and product is at its lowest found, in a cell of its own with the whole layer. But Rh(EtCp)(chd)* was sought by landing the free molecule, so a lower form may lie behind a barrier. A path may pass through such a form, and the values still count from the given one.", "the_layer_alone_in_rev-vdW-DF2": {"copies_by_their_bonds": {"H to 2 Rh": 10, "H to 3 Rh": 10}}, "search": "The learned potential PET-MAD began 32 scans, tried tops in 112 further arrangements of the spectators, and refined the lowest. Another search began from a low pose of Rh(EtCp)(chd)* that DFT had relaxed. DFT tried only the lowest few paths, and a lower one may exist. Moves between sites, of the spectators too, are taken to be faster than the step.", "known_errors": ["Against 15 barriers of small molecules on Ru, Rh, Ir and NiAl, derived from measurements (three are those of functionals that match molecular beams, one of them RPBE), the mean absolute error was 0.41 eV (46% of the mean size) in rev-vdW-DF2, 0.50 (55%) in r²SCAN+rVV10, 0.35 (39%) in optB88-vdW and 0.16 (18%) in RPBE. On average rev-vdW-DF2 put the 7 from the gas 0.56 eV (77%) too low, the 5 splittings on the surface 0.29 eV (31%) too low and the 3 recombinations 0.28 eV (22%) too high. In rev-vdW-DF2, 29 differences between them of over 0.2 eV (0.87 on average) were 58% off, and 86% had the right sign. So rev-vdW-DF2 missed our pass mark (0.2 eV and 25%, with differences under 50% off and 85% right in sign). RPBE met it. Trends between faces are barely tested. No measured case had a halogen, a precursor or a large ligand, or was on Mo or a silicide.", "In all 26 whole reactions that were checked against tabulated enthalpies (of metal halides, carbonyls and RuO₄), all four methods put the way from the gaseous precursor to the film too far uphill, by a mean 1.6 to 1.9 eV a molecule (47% to 57% of the mean size). Their spread doesn't show this error, and how it's shared among the steps is unknown.", "That check is of clean faces. Among spectators only two values were checked, water's binding among O on Ru and CO's barrier to burning among O on Rh (with 0.44 of a layer, against the measured 0.5), and the mean absolute error was 0.18 eV (20% of the mean size) in rev-vdW-DF2, 0.33 (37%) in r²SCAN+rVV10, 0.18 (21%) in optB88-vdW and 0.27 (30%) in RPBE. These are too few for a pass.", "A lower arrangement may exist. A fragment that is no step's reactant has seldom had such a start.", "Of 161 random states and tops on covered faces, a search twice as long from another seed found one lower by over 0.1 eV for 29 (18%), by 1.12 eV at most, and only a higher one for 25. It found one for 1 of the 2 that had none.", "In 14 random cases with no spin in the narrower cells, VASP's r²SCAN+rVV10 gave the saddles' heights over their two ends within 0.008 eV of this program's on average (1.0% of their mean size), and 0.04 eV at worst."], "outcome": "The top is a saddle that was converged on DFT's forces, with a negative curvature along its mode. DFT relaxations from its two sides gave the structures before and after it. Those could stop at 0.05 eV/Å, so either may be a shelf and no true minimum.", "top_above_the_reactants_eV": {"covered": {"rev-vdW-DF2": 0.39, "r²SCAN+rVV10": 0.46, "optB88-vdW": 0.32, "RPBE": 0.35, "range": "0.14 eV, 37% of their mean size (0.14 eV without RPBE)"}, "clean": {"rev-vdW-DF2": 0.13, "r²SCAN+rVV10": 0.15, "optB88-vdW": 0.06, "RPBE": 0.04}}, "top_above_the_free_molecule_eV": {"covered": {"rev-vdW-DF2": -2.76, "r²SCAN+rVV10": -3.45, "optB88-vdW": -2.62, "RPBE": 0.54, "range": "3.99 eV, 170% of their mean size (0.83 eV without RPBE)", "signs": "differ, but only by RPBE's"}, "clean": {"rev-vdW-DF2": -3.49, "r²SCAN+rVV10": -4.09, "optB88-vdW": -3.5, "RPBE": -0.41}}, "rise_of_the_top_from_the_clean_face_eV": {"rev-vdW-DF2": 0.73, "r²SCAN+rVV10": 0.64, "optB88-vdW": 0.88, "RPBE": 0.95, "range": "0.31 eV, 39% of their mean size (0.24 eV without RPBE)", "signs": "agree"}, "entrance": "PET-MAD pressed the molecule through the layer onto the slab and lifted it off in several ways, and DFT relaxed only the highest point of the lowest one or two, with the height of its centre held and springs that keep its bonds from stretching far, which can raise it. A point whose layer then moved by over 0.8 Å is passed over, so the easiest way in may be lower. It lay 3.1 Å from the slab, and at -0.63 eV against the free molecule in rev-vdW-DF2. So no clear barrier over the gas was seen, but the potential may hide one further in.", "rates": {"about": "By transition-state theory, at kT/h over the highest in free energy of the top and the two sides, with no tunnelling, diffusion or count of equivalent paths. Where two fragments meet, a constant is per site, and is to be multiplied by both coverages. The adsorbate's atoms vibrate harmonically on a rigid slab, with imaginary modes and those under 50 cm⁻¹ raised to that, which understates the entropy of what is loosely bound. They leave out the layer's own vibrations and the entropy of its arrangements. The products apart have no energy here, so no rise to them is counted.", "°C": [200, 300, 400], "forward": {"rev-vdW-DF2_zero_point_change_to_the_top_eV": -0.02, "rev-vdW-DF2_prefactor_over_the_top_at_300_°C_per_s": "1.1e+13", "log10_rate_constant_per_s": {"rev-vdW-DF2": [9.1, 9.8, 10.4], "r²SCAN+rVV10": [8.3, 9.2, 9.8], "optB88-vdW": [9.8, 10.4, 10.9], "RPBE": [9.5, 10.2, 10.6], "range": [1.5, 1.2, 1.1], "range_without_RPBE": [1.5, 1.2, 1.1]}}, "from_the_gas": {"about": "Of an ideal gas that is trapped at every collision, and then either leaves or takes this step, on 15 sites a nm². It assumes a free way to where the path begins, which may be a ready hole in the layer, so the real chance may be orders of magnitude lower.", "collisions_per_site_and_s_at_10_Pa": [4900.0, 4400.0, 4100.0], "log10_chance_per_collision_if_the_way_in_is_free": {"rev-vdW-DF2": [0.0, 0.0, 0.0], "r²SCAN+rVV10": [0.0, 0.0, 0.0], "optB88-vdW": [0.0, 0.0, 0.0], "RPBE": [-11.8, -10.8, -10.1], "range": [11.8, 10.8, 10.1], "range_without_RPBE": [0.0, 0.0, 0.0]}}}, "in_rev-vdW-DF2": {"apart": {"Rh(EtCp)(chd)*": "Rh to 5 Rh; C to 1 Rh (×6); C to 2 Rh; H to 1 Rh"}, "along_the_path": {"before": {"eV_against_the_top_on_the_structures_mesh": -0.3, "parting_Rh1–C30_Å": 2.15, "bonded": "Rh to 5 Rh; C to 1 Rh (×6); C to 2 Rh; H to 1 Rh"}, "top": {"eV_against_the_top_on_the_structures_mesh": 0.0, "parting_Rh1–C30_Å": 2.37, "bonded": "Rh to 5 Rh; C to 1 Rh (×7)"}, "after": {"eV_against_the_top_on_the_structures_mesh": -0.7, "parting_Rh1–C30_Å": 3.76, "bonded": "Rh to 5 Rh; C to 1 Rh (×8)"}}, "at_the_top": {"bonds_to_the_slab_Å": {"Rh1–Rh(s)": [2.55, 2.65, 2.65, 2.69, 2.86], "C9–Rh(s)": [2.27], "C10–Rh(s)": [2.17], "C12–Rh(s)": [2.19], "C16–Rh(s)": [2.22], "C18–Rh(s)": [2.21], "C20–Rh(s)": [2.17], "C22–Rh(s)": [2.13]}, "own_bonds_Å": {"C2–C6": 1.53, "C6–C9": 1.51, "C9–C10": 1.49, "C10–C12": 1.44, "Rh1–C14": 2.12, "C12–C14": 1.47, "C9–C16": 1.43, "C14–C16": 1.47, "C18–C20": 1.47, "C20–C22": 1.47, "C22–C24": 1.52, "C24–C27": 1.54, "Rh1–C30": 2.37, "C18–C30": 1.44, "C27–C30": 1.52}, "bader_charge_e": -0.06, "bader_charges_e": {"Rh1": 0.19, "C2": 0.03, "C6": 0.05, "C9": -0.07, "C10": -0.1, "C12": -0.09, "C14": -0.1, "C16": -0.1, "C18": -0.08, "C20": -0.09, "C22": -0.07, "C24": 0.05, "C27": 0.03, "C30": -0.12}, "work_function_eV": {"the_layer_alone": 5.7, "with_it": 4.42}, "wavenumbers_cm-1": "123i 54 68 86 101 112 114 131 154 162 169 183 209 218 219 237 294 326 356 363 403 435 484 503 534 571 591 604 643 723 743 750 756 773 784 806 826 851 864 883 885 899 915 954 960 962 980 1001 1029 1032 1046 1053 1091 1126 1158 1169 1190 1191 1240 1245 1253 1277 1281 1307 1319 1330 1331 1338 1360 1366 1387 1393 1414 1419 1441 1448 2816 2864 2884 2904 2921 2939 2950 2975 2980 3000 3001 3012 3017 3031 3074 3092 3098", "to_the_nearest_spectators_Å": ["H4–H(l) 2.15", "H21–H(l) 2.31", "H7–H(l) 2.40"], "structure_Å": "Rh1 0.00 0.00 0.76; C2 -4.02 -3.28 3.10; H3 -4.90 -3.90 3.28; H4 -3.32 -3.87 2.49; H5 -3.54 -3.07 4.07; C6 -4.42 -1.98 2.40; H7 -5.05 -2.21 1.52; H8 -5.07 -1.39 3.07; C9 -3.27 -1.08 2.00; C10 -3.48 0.39 1.90; H11 -4.47 0.84 2.03; C12 -2.25 1.05 2.24; H13 -2.16 2.08 2.60; C14 -1.23 0.03 2.49; H15 -0.48 0.19 3.27; C16 -1.89 -1.27 2.34; H17 -1.50 -2.19 2.78; C18 2.53 -2.33 1.60; H19 2.12 -3.34 1.65; C20 3.97 -2.22 1.85; H21 4.41 -3.05 2.43; C22 4.48 -0.85 2.09; H23 5.53 -0.84 2.42; C24 3.61 -0.01 3.01; H25 3.96 1.03 3.04; H26 3.75 -0.42 4.03; C27 2.10 -0.04 2.70; H28 1.83 0.89 2.16; H29 1.54 0.01 3.65; C30 1.62 -1.27 1.94; H31 0.65 -1.68 2.24; Rh(s) -0.35 1.50 -1.45; Rh(s) 0.18 -1.11 -1.52; Rh(s) 2.08 0.63 -0.76; Rh(s) -2.55 1.09 0.07; Rh(s) -2.06 -1.55 0.14; Rh(s) 2.54 -1.96 -0.57; Rh(s) 4.97 -2.84 0.02; Rh(s) 4.53 -0.20 0.07; H(l) -3.22 -4.55 0.45; H(l) 5.86 -4.09 0.96; H(l) -5.63 -3.64 -0.32"}}, "notes": ["Rh(EtCp)(chd)* is bound differently on the clean face (Rh to 5 Rh; C to 1 Rh (×4); C to 2 Rh), so the two faces' values are of unlike states.", "In RPBE the reactant lies above the free molecule at this structure, so barriers and rates from that state mean little there."], "doubts": ["Some of these results are doubtful; see the notes after them."], "notes_on_the_results": {"doubts": ["Rh(EtCp)(chd)* has a ring that lies on the surface, and holds its Rh by only one carbon, so it's well on the way to splitting.", "Rh(EtCp)(chd)* on the clean face has a ring that lies on the slab, and holds its Rh by only one carbon, so it's well on the way to splitting."]}, "run_times": ["a search for a fragment's layers with the learned potential PET-MAD (162 atoms): 3,652 s on 16 vCPUs (AMD EPYC).", "anneals by molecular dynamics, and relaxations with a learned potential, and not DFT (140 atoms): 106 s on one shared H100.", "relaxations with a learned potential, and not DFT (140 atoms): 1 s on one shared H100.", "rev-vdW-DF2 relaxation of a slab in our DFT code, 4 runs (140 atoms): 114 to 231 s each on 16 vCPUs (AMD EPYC).", "rev-vdW-DF2 single point on a slab in our DFT code, with a search for lower electronic states, 4 runs (140 to 171 atoms): 67 to 1,032 s each on 16 vCPUs (AMD EPYC, Intel Xeon).", "a search for a fragment's poses with the learned potential PET-MAD (151 atoms): 2,870 s on 16 vCPUs (Intel Xeon).", "a search for a step's saddles with the learned potential PET-MAD, 3 runs (151 to 171 atoms): 4,207 to 4,608 s each on 16 vCPUs (AMD EPYC, Intel Xeon).", "a search for a fragment's poses among spectators with the learned potential PET-MAD (171 atoms): 1,984 s on 16 vCPUs (AMD EPYC).", "rev-vdW-DF2 search for a saddle and its ends in our DFT code, with the learned potential PET-MAD choosing the steps, 2 runs (171 atoms): 4,381 to 4,415 s each on 16 vCPUs (Intel Xeon).", "r²SCAN+rVV10 single point on a slab in our DFT code, with a search for lower electronic states, 2 runs (140 to 171 atoms): 243 to 331 s each on 16 vCPUs (AMD EPYC, Intel Xeon).", "optB88-vdW single point on a slab in our DFT code, with a search for lower electronic states, 2 runs (140 to 171 atoms): 122 to 130 s each on 16 vCPUs (Intel Xeon).", "RPBE single point on a slab in our DFT code, with a search for lower electronic states, 2 runs (140 to 171 atoms): 87 to 112 s each on 16 vCPUs (AMD EPYC).", "rev-vdW-DF2 force constants of an adsorbate by finite differences in our DFT code, 6 runs (171 atoms): 1,723 to 3,121 s each on 16 vCPUs (AMD EPYC, Intel Xeon)."]}